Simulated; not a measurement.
{"formula": "ZrO2", "crystal": "monoclinic ZrO2", "space_group": "P2_1/c", "property": "how much a point defect lowers the lattice thermal conductivity", "of": {"defect": "a vacancy on Zr's site", "site": "4e (0.2237, 0.0419, 0.2903)", "charge": -4, "unpaired_electrons": 0, "masses_amu": {"Zr": 91.2}, "1e20_per_cm3_as_percent_of_the_atoms": 0.12}, "series": ["Defects on Zr's site in monoclinic ZrO2, at a charge of −4, as scatterers of heat", "A vacancy on Zr's site in monoclinic ZrO2, at each charge, as a scatterer of heat", "A vacancy on Zr's site in different crystals, at a charge of −4, as a scatterer of heat"], "method": {"programs": "VASP 6.6.1 for the forces, phono3py 4.13 for three-phonon scattering and the Boltzmann equation, FourPhonon 1.3 for four-phonon scattering, and our own scripts for the sum over the three lowest branches, isotope scattering (by Tamura's formula), relaxations, force constants and T-matrix", "steps": ["The defect was relaxed in r²SCAN from only 3 starting structures, which ended within 0.01 eV of each other, and the lowest was kept, so a lower structure may have been missed. Its charge and spin were chosen to give a closed shell, and we haven't checked that this charge is the stable one at any Fermi level.", "It was relaxed in r²SCAN in supercells of 72 and 144 sites, and from r²SCAN's structure in HSE06 and in PBEsol in 72, each at that method's own lattice constants, in a uniform background charge. Its distances and stretching constants are given for the large supercell in r²SCAN, and for the small one in the other two.", "In each of those, force constants were calculated for the first neighbours of the vacant site, and for any far-moved or spin-bearing atoms and their neighbours, by moves of ±0.02 Å, with symmetry used for equivalent atoms. In r²SCAN's small supercell that was done for the nearest 13 atoms, out to about the second neighbours, and every method takes the outer ones' part from there. HSE06 and PBEsol take the change from the small supercell to the large one from r²SCAN. Further out, to about 9 Å, the change in the force constants comes from the defect's strain and the pure crystal's third-order constants.", "Each phonon's rate of scattering is the T-matrix's, which holds to all orders for one defect in an endless crystal (after Mingo and others, 2010). It's averaged over the defect's orientations, multiplied by the concentration, and added to the phonon's other rates. A rate that is given for a frequency is a weighted mean over the phonons within about 12% of it, each scaled to it as the fourth power (or within about 20% and as the square, for the pure crystal's). So near a sharp resonance it can be far from the rate at that very frequency. Mass and bonds interfere, so their separate parts don't add up to the whole. A resonance here is a frequency at which one scattering channel's phase shift rises through an odd multiple of π/2, where that channel scatters as strongly as it can. It may be sharp or very broad, and is counted only if the shift goes on by at least 0.1π before it falls back. The shifts are found with the crystal's spectrum smoothed over about 0.2% of its highest frequency, so a resonance that needs a sharper feature of that spectrum, such as a flat band's edge, isn't counted. In 200 tests on coarser grids of frequencies and wavevectors, 96% gave the same result within 3%. In the others the lowest resonance moved by up to 60%, or was found on only one grid.", "The pure crystal was relaxed in each method, at 0 K and with no thermal expansion. HSE06's was relaxed in r²SCAN with the hybrid's change in the forces and stress added, as found in a supercell of 72 atoms.", "Its harmonic force constants come from moving each atom by ±0.02 Å, in r²SCAN in a supercell of 144 atoms. HSE06's and PBEsol's are those, plus the method's own difference from r²SCAN in 72 atoms. Each supercell has one k-point, away from Γ, and a cutoff of 420 eV. The dipoles' long-range part has VASP's Born charges in PBEsol, and the electronic permittivity in r²SCAN from our DFT code. It's multiplied by 1.04 in HSE06 and 0.92 in PBEsol, as fitted to their distant force constants.", "Its third- and fourth-order constants were fitted to the forces in small, randomly shaken supercells, in r²SCAN and in PBEsol. HSE06 has no fit of its own. It takes r²SCAN's, with the third order multiplied by 1.03, the ratio of the two methods' cubic forces in one shaken supercell.", "The conductivity is the lattice's alone, with three-phonon, four-phonon and natural isotope scattering, and is a mean over directions unless one is named. Relaxation times were summed over a mesh of 2,197 wavevectors, except in the three lowest branches, which our own script summed over 6,000 distinct ones that crowd towards Γ. There the three- and four-phonon rates are interpolated, with the three-phonon ones near Γ calculated on meshes two and four times as fine. For longer waves than were calculated, both are taken to fall as the square of the frequency. What the full solution of the Boltzmann equation adds to the relaxation times' result was taken from a mesh of 125 wavevectors, and the tunnelling between branches was added."], "known_error": "This method missed our pass mark against measurements at 300 K. For 11 impurities that give few free carriers, r²SCAN's added thermal resistivity is typically off by a factor of 1.6, either way, where the mark was 1.5. The worst three are off by 2.5 to 3, and the conductivity itself typically by 22%. Of 21 pairs of their samples that differ clearly, 15 are in the right order. A twelfth impurity gave no result. No oxide is in that check. It's much worse for dopants that give free carriers. For five in Si, 3C-SiC and GaN, the measured added resistivity is typically four times r²SCAN's, and can be far more, probably because the carriers' own scattering is left out. So these values aren't those of a crystal with that many free carriers. The change in the force constants is cut off beyond the nearest atoms, in every method alike. Against r²SCAN's own forces for a frozen sound wave, on ten dopants, that put the bonds' part of the scattering off by about 10% in the middle of the acoustic band, and by a typical factor of 1.5 (2.7 at worst) at the lowest frequencies tested, either way. Against published calculations of 12 defects, r²SCAN's added resistivity is within 40% for nine. For three shallow dopants it's about two to four times smaller than theirs, which we haven't explained."}, "results": {"r²SCAN": {"mean_conductivity_at_300_K_without_free_carriers_W_per_m_K": {"pure": 10.9, "1e17 per cm³": 10.9, "1e18 per cm³": 10.8, "1e19 per cm³": 10.2, "1e20 per cm³": 7.27, "1e21 per cm³": 3.35}, "defects_per_cm3_that_lower_it_by": {"a tenth": 1.7e+19, "half": 2.6e+20}, "with_1e20_defects_per_cm3": {"fall_at_300_K_percent": 33, "added_thermal_resistivity_at_300_K_m_K_per_kW": 46, "other_conductivities_W_per_m_K": {"along a, at 300 K": {"pure": 10.6, "with_defects": 7.06}, "along b, at 300 K": {"pure": 12.6, "with_defects": 8.41}, "across a and b, at 300 K": {"pure": 9.39, "with_defects": 6.34}, "at 200 K": {"pure": 17.6, "with_defects": 9.51}, "at 400 K": {"pure": 8.03, "with_defects": 5.98}, "at 600 K": {"pure": 5.47, "with_defects": 4.55}, "with boundaries that limit free paths to 20 nm, at 300 K": {"pure": 5.2, "with_defects": 3.97}, "with boundaries that limit free paths to 100 nm, at 300 K": {"pure": 7.6, "with_defects": 5.14}, "with boundaries that limit free paths to 1000 nm, at 300 K": {"pure": 9.68, "with_defects": 6.29}}, "below_which_half_of_the_heat_is_carried_by_relaxation_times_at_300_K": {"frequency_THz": {"pure": 2.9}, "free_path_nm": {"pure": 27}}, "mean_scattering_rates_of_phonons_at_300_K_per_ns": {"1.5 THz": {"by_the_defects": 27, "in_the_pure_crystal": 55}, "2 THz": {"by_the_defects": 100, "in_the_pure_crystal": 85}, "3 THz": {"by_the_defects": 250, "in_the_pure_crystal": 170}, "4 THz": {"by_the_defects": 200, "in_the_pure_crystal": 270}, "6 THz": {"by_the_defects": 220, "in_the_pure_crystal": 480}, "8 THz": {"by_the_defects": 220, "in_the_pure_crystal": 680}}}, "lowest_resonance": {"frequency_THz": 2.6}, "the_neighbours_of_the_empty_site": [{"to": "1 O", "distance_Å": 2.17}, {"to": "1 O", "distance_Å": 2.2}, {"to": "1 O", "distance_Å": 2.36}, {"to": "1 O", "distance_Å": 2.43}, {"to": "2 O", "distance_Å": 2.46}, {"to": "1 O", "distance_Å": 2.49}], "Zr's_neighbours_in_the_pure_crystal": [{"to": "1 O", "distance_Å": 2.06, "stretching_constant_eV_per_Å2": 6.4}, {"to": "1 O", "distance_Å": 2.07, "stretching_constant_eV_per_Å2": 5.7}, {"to": "1 O", "distance_Å": 2.15, "stretching_constant_eV_per_Å2": 3.5}, {"to": "2 O", "distance_Å": 2.17, "stretching_constant_eV_per_Å2": 3.2}, {"to": "1 O", "distance_Å": 2.26, "stretching_constant_eV_per_Å2": 1.2}, {"to": "1 O", "distance_Å": 2.26, "stretching_constant_eV_per_Å2": -0.1}]}, "HSE06": {"mean_conductivity_at_300_K_without_free_carriers_W_per_m_K": {"pure": 10.7, "1e17 per cm³": 10.7, "1e18 per cm³": 10.6, "1e19 per cm³": 10.1, "1e20 per cm³": 7.45, "1e21 per cm³": 3.56}, "defects_per_cm3_that_lower_it_by": {"a tenth": 2e+19, "half": 3.1e+20}, "with_1e20_defects_per_cm3": {"fall_at_300_K_percent": 30, "added_thermal_resistivity_at_300_K_m_K_per_kW": 41, "other_conductivities_W_per_m_K": {"along a, at 300 K": {"pure": 10.7, "with_defects": 7.37}, "along b, at 300 K": {"pure": 12.0, "with_defects": 8.35}, "across a and b, at 300 K": {"pure": 9.44, "with_defects": 6.63}, "at 200 K": {"pure": 17.5, "with_defects": 9.97}, "at 400 K": {"pure": 7.95, "with_defects": 6.1}, "at 600 K": {"pure": 5.42, "with_defects": 4.6}, "with boundaries that limit free paths to 20 nm, at 300 K": {"pure": 5.15, "with_defects": 3.99}, "with boundaries that limit free paths to 100 nm, at 300 K": {"pure": 7.5, "with_defects": 5.22}, "with boundaries that limit free paths to 1000 nm, at 300 K": {"pure": 9.53, "with_defects": 6.45}}, "below_which_half_of_the_heat_is_carried_by_relaxation_times_at_300_K": {"frequency_THz": {"pure": 2.9}, "free_path_nm": {"pure": 27}}, "mean_scattering_rates_of_phonons_at_300_K_per_ns": {"1.5 THz": {"by_the_defects": 17, "in_the_pure_crystal": 54}, "2 THz": {"by_the_defects": 63, "in_the_pure_crystal": 86}, "3 THz": {"by_the_defects": 250, "in_the_pure_crystal": 170}, "4 THz": {"by_the_defects": 210, "in_the_pure_crystal": 280}, "6 THz": {"by_the_defects": 220, "in_the_pure_crystal": 490}, "8 THz": {"by_the_defects": 220, "in_the_pure_crystal": 690}}}, "lowest_resonance": {"frequency_THz": 2.8}, "the_neighbours_of_the_empty_site": [{"to": "1 O", "distance_Å": 2.16}, {"to": "1 O", "distance_Å": 2.2}, {"to": "2 O", "distance_Å": 2.36}, {"to": "2 O", "distance_Å": 2.44}, {"to": "1 O", "distance_Å": 2.49}], "Zr's_neighbours_in_the_pure_crystal": [{"to": "1 O", "distance_Å": 2.05, "stretching_constant_eV_per_Å2": 6.2}, {"to": "1 O", "distance_Å": 2.06, "stretching_constant_eV_per_Å2": 5.4}, {"to": "3 O", "distance_Å": 2.15, "stretching_constant_eV_per_Å2": 3.3}, {"to": "1 O", "distance_Å": 2.25, "stretching_constant_eV_per_Å2": 1.0}, {"to": "1 O", "distance_Å": 2.26, "stretching_constant_eV_per_Å2": -0.5}]}, "PBEsol": {"mean_conductivity_at_300_K_without_free_carriers_W_per_m_K": {"pure": 10.8, "1e17 per cm³": 10.8, "1e18 per cm³": 10.8, "1e19 per cm³": 10.1, "1e20 per cm³": 7.17, "1e21 per cm³": 3.28}, "defects_per_cm3_that_lower_it_by": {"a tenth": 1.7e+19, "half": 2.5e+20}, "with_1e20_defects_per_cm3": {"fall_at_300_K_percent": 34, "added_thermal_resistivity_at_300_K_m_K_per_kW": 47, "other_conductivities_W_per_m_K": {"along a, at 300 K": {"pure": 10.4, "with_defects": 6.88}, "along b, at 300 K": {"pure": 12.8, "with_defects": 8.41}, "across a and b, at 300 K": {"pure": 9.34, "with_defects": 6.22}, "at 200 K": {"pure": 17.9, "with_defects": 9.47}, "at 400 K": {"pure": 7.98, "with_defects": 5.9}, "at 600 K": {"pure": 5.42, "with_defects": 4.47}, "with boundaries that limit free paths to 20 nm, at 300 K": {"pure": 5.16, "with_defects": 3.92}, "with boundaries that limit free paths to 100 nm, at 300 K": {"pure": 7.55, "with_defects": 5.05}, "with boundaries that limit free paths to 1000 nm, at 300 K": {"pure": 9.64, "with_defects": 6.18}}, "below_which_half_of_the_heat_is_carried_by_relaxation_times_at_300_K": {"frequency_THz": {"pure": 2.8}, "free_path_nm": {"pure": 28}}, "mean_scattering_rates_of_phonons_at_300_K_per_ns": {"1.5 THz": {"by_the_defects": 36, "in_the_pure_crystal": 55}, "2 THz": {"by_the_defects": 140, "in_the_pure_crystal": 86}, "3 THz": {"by_the_defects": 240, "in_the_pure_crystal": 170}, "4 THz": {"by_the_defects": 200, "in_the_pure_crystal": 270}, "6 THz": {"by_the_defects": 220, "in_the_pure_crystal": 480}, "8 THz": {"by_the_defects": 220, "in_the_pure_crystal": 710}}}, "lowest_resonance": {"frequency_THz": 2.4}, "the_neighbours_of_the_empty_site": [{"to": "1 O", "distance_Å": 2.15}, {"to": "1 O", "distance_Å": 2.19}, {"to": "1 O", "distance_Å": 2.34}, {"to": "1 O", "distance_Å": 2.4}, {"to": "2 O", "distance_Å": 2.42}, {"to": "1 O", "distance_Å": 2.46}], "Zr's_neighbours_in_the_pure_crystal": [{"to": "1 O", "distance_Å": 2.05, "stretching_constant_eV_per_Å2": 6.1}, {"to": "1 O", "distance_Å": 2.06, "stretching_constant_eV_per_Å2": 5.7}, {"to": "1 O", "distance_Å": 2.15, "stretching_constant_eV_per_Å2": 3.6}, {"to": "1 O", "distance_Å": 2.15, "stretching_constant_eV_per_Å2": 3.3}, {"to": "1 O", "distance_Å": 2.17, "stretching_constant_eV_per_Å2": 3.3}, {"to": "1 O", "distance_Å": 2.23, "stretching_constant_eV_per_Å2": 1.7}, {"to": "1 O", "distance_Å": 2.25, "stretching_constant_eV_per_Å2": 0.0}]}}, "agreement": "At 300 K, 1e20 of these defects per cm³ lower the mean conductivity by 33% in r²SCAN, 30% in HSE06 and 34% in PBEsol. So the methods agree closely on the added resistivity, whose largest value is 1.16 times the smallest. The lowest resonance is at 2.6 THz in r²SCAN, 2.8 THz in HSE06 and 2.4 THz in PBEsol.", "structure": {"host": {"cell_in_Å": {"r²SCAN": {"a": 5.153, "b": 5.229, "c": 5.327, "β": 99.356}, "HSE06": {"a": 5.146, "b": 5.204, "c": 5.318, "β": 99.431}, "PBEsol": {"a": 5.128, "b": 5.215, "c": 5.293, "β": 99.557}}, "sites_in_r²SCAN": [["Zr", "4e", 0.2237, 0.0419, 0.2903], ["O", "4e", 0.0506, 0.7425, 0.5215], ["O", "4e", 0.4302, 0.1654, 0.6567]], "starting_structure": "a measured one from the Crystallography Open Database"}, "nearby_atoms_in_r²SCAN_in_Å_from_the_empty_site_with_x_along_a_and_y_in_the_plane_of_a_and_b": [["O", 1.15, 1.71, -0.69], ["O", 1.89, -1.1, 0.28], ["O", -0.74, -1.6, -1.57], ["O", 0.68, 0.6, 2.25], ["O", -1.22, -1.7, 1.27], ["O", -1.78, 1.25, 1.15], ["O", -1.3, 1.17, -1.78], ["Zr", 2.33, -0.42, 2.1], ["Zr", 0.44, 2.12, -2.53], ["Zr", -2.16, 2.52, -0.41], ["Zr", -2.59, -0.42, 2.16], ["Zr", -2.18, -2.56, -0.43], ["Zr", -0.46, 2.14, 2.61], ["Zr", -1.78, -0.42, -3.02]]}, "notes": {"on all the methods": ["These values are for this defect alone, spread at random, with no clusters or precipitates. The higher concentrations may be far more than the crystal can dissolve.", "A charged defect comes with free carriers or with other defects that balance its charge, and their own scattering is left out, as is any heat that carriers conduct. For a shallow dopant, the free carriers can scatter more than the dopant does.", "The charge's pull on the ions is included only within the supercell. In 16 tests in r²SCAN, carrying it on to 11 Å by Coulomb's law typically raised the added resistivity by about 10% (from −4 to +21%), so it's probably a little low here, unless other charges screen that pull. The rates at the lowest frequencies typically rose by half, and at most nearly threefold, while some others fell. In 56 more tests it moved the lowest resonance by over 10% in about a tenth, and at most by a factor of two.", "Spin–orbit coupling is left out.", "In r²SCAN, the added resistivity at 1e20 per cm³ changes by 1.4% without the finest mesh of wavevectors, by relaxation times, and by 42% if the second neighbours' own force constants come from the strain alone. So the change in the bonds reaches far, and some of it probably lies beyond the atoms that were moved.", "One of the pure crystal's shear moduli can be found from its long waves in two ways, which elasticity requires to agree. As speeds of sound, they differ by 9% in r²SCAN, probably from errors in the supercell's most distant force constants. ", "The fit of r²SCAN's third-order constants leaves 11% of the cubic forces unexplained, against 3 to 6% in most of our crystals, so the pure crystal's scattering is less sure.", "The pure crystal's own force constants and scattering rates were calculated once beforehand, in 842 core-hours, which the runs below leave out.", "VASP prints its BRMIX warning once in a charged cell's first, rough run, since that starts from neutral atoms' density. That one is harmless."]}, "run_times": ["r²SCAN relaxation in VASP, 3 runs (71 atoms): 1,323 to 1,455 s each on 16 vCPUs (AMD EPYC, Intel Xeon).", "r²SCAN force constants in VASP, 3 runs (71 atoms): 1,341 to 2,802 s each on 16 vCPUs (AMD EPYC, Intel Xeon).", "the change in the force constants, and the supercell's stability, 4 runs: 1 to 2 s each on 4 vCPUs (AMD EPYC, Intel Xeon).", "r²SCAN relaxation in VASP (143 atoms): 1,626 s on 32 vCPUs (AMD EPYC).", "r²SCAN force constants in VASP, 7 runs (143 atoms): 841 to 2,070 s each on 32 vCPUs (AMD EPYC, Intel Xeon).", "the T-matrix, and the Boltzmann equation in phono3py, 3 runs: 116 to 161 s each on 16 vCPUs (AMD EPYC, Intel Xeon).", "the scattering's phase shifts, for any resonances, 3 runs: 63 to 82 s each on 16 vCPUs (AMD EPYC).", "HSE06 relaxation in VASP (71 atoms): 1,211 s on 32 vCPUs (AMD EPYC).", "HSE06 force constants in VASP, 4 runs (71 atoms): 1,628 to 3,233 s each on 32 vCPUs (AMD EPYC).", "PBEsol relaxation in VASP (71 atoms): 234 s on 16 vCPUs (Intel Xeon).", "PBEsol force constants in VASP (71 atoms): 1,293 s on 16 vCPUs (Intel Xeon)."]}